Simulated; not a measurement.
{"formula": "Nb4NiSi", "space_group": "P4/mcc", "property": "surface energy and work function", "of": {"face": "(1 0 1)", "termination": "2 Nb, with NiSi at 0.35 Å beneath it as cut"}, "method": {"name": "r²SCAN on a slab", "program": "dft", "known_error": "In our r²SCAN tests, work functions were 0.2 eV too low on average and up to 0.7 (37 faces of 16 crystals), and five elements' mean surface energies within 21% of measurement; compounds' are untested."}, "notes": ["The slab has no spin, so any moment that Ni would take up at the face is left out.", "The surface stress is rough: in our test on one face of a metal, it went from 0.8 to 1.9 N/m with the mesh and the thickness.", "The slab is bare and stoichiometric. A learned potential (PET-OMat) chose its cut and starting positions, from which r²SCAN relaxed it. A reconstruction may have been missed, and no other thickness was tried.", "The remaining notes are on the crystal's structure and ground state.", "A real form can lie above another if it is made at high pressure or temperature. DFT can also misrank two forms, as r²SCAN puts rutile above anatase, and hcp Co above bcc."], "caution": "The crystal's structure or ground state is in some doubt; see the notes after the results.", "structure": {"cell": {"a": 6.219, "c": 4.947}, "sites": [["Nb", "8m", 0.1551, 0.3364, 0], ["Ni", "2a", 0, 0, 0.25], ["Si", "2c", 0.5, 0.5, 0.25]], "relaxed_in": "r²SCAN", "starting_structure": "a calculated one from the Materials Project", "slab": {"atoms": 36, "thickness_A": 11.6, "surface_cell": {"a": 6.22, "b": 7.95, "gamma": 90.0}}}, "values": {"surface_energy_J_per_m2": 2.58, "work_function_eV": 4.04, "tensile_surface_stress_averaged_over_directions_N_per_m": 2.3, "outer_atoms_move_out_from_slab_middle_A": {"Nb": -0.21}}, "ground_state": {"method": "r²SCAN", "program": "dft", "energy_above_hull_meV_per_atom": 50, "magnetic_order": "none"}, "notes_on_the_results": {"notes": ["The cut breaks 36.4 Nb–Nb (2.80 to 3.36 Å), 8.1 Nb–Ni (2.61 Å), 8.1 Nb–Si (2.68 Å), 2.0 Ni–Ni (2.47 Å) and 2.0 Si–Si (2.47 Å) bonds per nm², for the two new faces together.", "The remaining notes are on the crystal's structure and ground state.", "The crystal lies 50 meV per atom above another structure of this formula, one from our own calculations in space group P4/nbm."]}, "run_times": {"this_property": ["The learned potential PET-OMat, first guess at the structure, which DFT may not use (12 atoms): 10 s on 4 vCPUs (AMD EPYC).", "The learned potential PET-OMat, screening and relaxations of candidate slabs, 4 runs (at most 112 atoms): from 36 s (1 face) to 3.9 min (13 faces) on 16 vCPUs (AMD EPYC), summing to 6.3 min.", "r²SCAN relaxation in a fixed cell, 5 runs (cell with vacuum): from 42 s (36 atoms, 36 k-points, 5 steps) to 4.0 min (72 atoms, 18 k-points, 6 steps) on 16 vCPUs (AMD EPYC), summing to 8.0 min.", "r²SCAN single point, 10 runs: from 14 s (12 atoms, 1,134 k-points) to 3.6 min (72 atoms, 45 k-points, cell with vacuum) on 16 vCPUs (AMD EPYC), summing to 9.4 min.", "Together these used 6.3 vCPU-hours.", "These runs were for 5 cuts of its faces together."]}}